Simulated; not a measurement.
{"formula": "CaAgVO4", "space_group": "P2_1/m", "property": "orbital make-up of the electronic states", "method": {"name": "r²SCAN, with Löwdin's projections of the states", "program": "our DFT code", "known_error": "In our tests on 61 crystals, our DFT code and VASP agreed within 0.05 eV on a centre and 1 point on a share nine times in ten, but another choice of orbitals often changes a share by 10 to 60% of itself, and typically moves a centre by 0.1 eV, or by 0.3 for an early metal's d and 0.7 for a metal's p."}, "notes": ["Our DFT code projects the states on free atoms' orbitals, made orthogonal by Löwdin's method, and our own script averages over energy, so counts and shares are approximate.", "A shell's centre is the mean energy of the middle 80% of its filled states, over all its element's atoms, and its marks are the means around their 10% and 90% points. Its count includes its share of the bonds, so a formally empty shell has one too.", "What a shell has below the lowest energy that is counted, as in the 2s bands of N, O and F, is left out, so its count can be short.", "Energies are from the valence-band top, and states are counted down to −12 eV. A shell may have gaps between its marks, so its centre is a mean and needn't be a level. Weight in a distant band can pull a mark far out, and the centre too.", "The shares of the highest filled and the lowest empty state are means over any states that are degenerate with them. Those within 0.3 eV can differ, since a flatter band nearby can outweigh that state.", "The rest of the states lies in shells that aren't named, such as most elements' outer s, or in no orbital, as between the atoms. Most metals' empty p shells aren't projected on, so their neighbours' counts and shares take in part of that weight.", "The empty d shell of Ca is projected on for the shares, and not for the counts.", "The d shell of Ca is wide enough to take in part of the neighbours' states, so its weight in the filled states can be too high.", "The remaining notes are on the crystal's structure and ground state.", "r²SCAN puts Cu's and Ag's filled d levels too high, so such a compound's gap is typically 0.8 to 1.5 eV too narrow, and can close."], "caution": "The crystal's structure or ground state is in some doubt; see the notes after the results.", "structure": {"cell": {"a": 6.078, "b": 5.947, "c": 6.743, "beta": 86.37}, "sites": [["Ag", "2e", -0.0199, 0.25, 0.1204], ["Ca", "2e", 0.6714, 0.25, 0.577], ["V", "2e", 0.1702, 0.25, 0.649], ["O", "2e", 0.0583, 0.25, 0.4244], ["O", "2e", 0.9368, 0.25, 0.8139], ["O", "4f", 0.3438, 0.0265, 0.6649]], "relaxed_in": "r²SCAN", "starting_structure": "a calculated one from the Alexandria database"}, "values": {"filled_shells": {"Ag 4d": {"electrons_per_atom": 9.8, "centre_eV": -1.69, "lower_mark_eV": -3.6, "upper_mark_eV": -0.4}, "V 3d": {"electrons_per_atom": 3.0, "centre_eV": -3.78, "lower_mark_eV": -4.7, "upper_mark_eV": -2.2}, "O 2p": {"electrons_per_atom": 5.0, "centre_eV": -2.8, "lower_mark_eV": -4.4, "upper_mark_eV": -1.0}}, "shares_within_0.3_eV_of_the_valence_band_top_percent": {"Ag 4d": 56, "O 2p": 28, "V 3d": 4, "Ca 3d": 1, "the rest": 11}, "shares_within_0.3_eV_of_the_conduction_band_bottom_percent": {"V 3d": 65, "O 2p": 22, "Ca 3d": 2, "Ag 4d": 1, "the rest": 11}, "shares_of_the_highest_filled_state_percent": {"Ag 4d": 58, "O 2p": 29, "V 3d": 3, "Ca 3d": 1, "the rest": 10}, "shares_of_the_lowest_empty_state_percent": {"V 3d": 55, "O 2p": 13, "Ca 3d": 3, "Ag 4d": 2, "the rest": 27}}, "ground_state": {"method": "r²SCAN", "program": "our DFT code", "energy_above_hull_meV_per_atom": 88, "magnetic_order": "none"}, "notes_on_the_results": {"notes": ["The remaining notes are on the crystal's structure and ground state.", "The crystal lies 88 meV per atom above another structure of this formula, in space group Pnma."]}, "run_times": {"this_property": ["Our DFT code, r²SCAN single point with density of states, 2 runs (14 atoms, 80 k-points, 810-point k-mesh for the density of states): 19 to 21 s each on 16 vCPUs (AMD EPYC).", "Of these, the runs added for the analysis of the shells (methods run: r²SCAN) used 5.1 vCPU-minutes.", "Of these, the runs added for the analysis of the band edges (methods run: r²SCAN) used 5.6 vCPU-minutes.", "A calculation may also rest on runs that weren't added for it."]}}